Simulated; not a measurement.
{"subject": "Diffusion of Mo in place of Ru, with one Ru vacancy, along the coincidence interface of RuAl(110) with O-terminated α-quartz SiO2(0001)", "series": ["Vacancies, alone or with a guest, diffusing along the coincidence interface of RuAl(110) with O-terminated α-quartz SiO2(0001), in which the moving element changes", "Diffusion of Mo in place of Ru, with one Ru vacancy, along interfaces of RuAl (CsCl type), in which the liner or cap changes"], "method": "Plane-wave PAW r²SCAN, at a cutoff of 540 eV, with no spin–orbit coupling, zero-point energy, tunnelling or entropy. The periodic cell has 234 sites and one defect, 8.4 Å from its images. Its size is fixed, as are the atoms at its second interface, 13.8 Å away through the RuAl and 10.7 Å on the other side. The perfect crystal's cell has 128 sites, and meshes that are about as dense. A learned potential proposed the defect's forms and the hops between them, some of several atoms at once, from 4.5 Å into the RuAl, where heights are negative, to 1.0 Å beyond the interface. The guest wasn't tried on the sites of the SiO2 or inside that, where it may lie lower. An optimiser of ours then relaxed on r²SCAN's forces the forms that might be lowest, and the forms and saddles of the lowest routes, aiming at 0.03 eV/Å, on 3 k-points and with a Gaussian smearing of 0.25 eV. Those runs had no spin. It passed by those of the host's hops that the potential, corrected by the case's DFT results, put about 0.3 eV or more under their route's top. For some lesser hop it found only a path that stays under the route's top, and no saddle. Hops in which atoms pass from site to site in a ring round the cell, or that take an antisite about half its width from the rest of the defect, were left out. Each relaxed hop was traced from end to end, in steps that move no atom by more than about 1 Å, so a short one may have no points but its ends and its top. No frequencies were calculated. Each energy is a single point on 19 k-points, with a search for lower electronic states, extrapolated from a smearing of 0.15 eV. There the program solves a few k-points and interpolates to the rest, and the search's trials take a coarser mesh. The other methods are such single points on r²SCAN's deciding structures, on 19 k-points, scaled to their own volume of RuAl: PBEsol (510 eV, lengths × 0.9975) and RPBE (510 eV, lengths × 1.0131). Lengths, charges and moments are r²SCAN's. A route is a chain of hops that carries Mo on without end, at least partly along the named direction, and its migration barrier is its highest point over that defect's lowest form. A guest and its vacancy or extra atom travel together, within about half the cell's width, so routes on which they part are left out. Of the host's atoms only Ru was sent from site to site, so forms and routes with antisites weren't sought, though any that turned up count. They could raise or lower the barrier. Each migration barrier counts from the lowest state in its own cell, so where the interface binds the mover it can have a higher one than the crystal and still carry more.", "known_errors": "In random cases without a gap, a second search, twice as hard and on another potential, changed the easiest direction's value by 0.03 eV on average (2% of the mean value), and by over 0.1 eV in 4 of 32, and the other direction's by 0.02 eV on average (1% of the mean value), and by over 0.1 eV in 3 of 32. In tests, mostly of metals' grain boundaries, a new search in a cell of about twice the area changed the easiest direction's value by 0.15 eV on average (8% of the mean value), and by over 0.1 eV in 7 of 12, and the other direction's by 0.13 eV on average (6% of the mean value), and by over 0.1 eV in 3 of 11. One ordered boundary or interface at 0 K isn't a real one, which is more disordered and has many routes. ", "lab_check": "This sort missed its lab check, of activation energies along wires' interfaces. Differences between liners or caps were off by 0.39 eV, or 128% of their measured size. Real liners and caps are often amorphous, and ours are crystals.", "clean_interface": {"method": "r²SCAN", "surface_cells_of_wire_and_partner": [10, 6], "angle_between_their_shortest_lattice_vectors_deg": 0.0, "wire_strain_percent": 0, "partner_principal_strains_percent": [1.1, -1.0], "wire_thickness_A": 13.8, "partner_thickness_A": 10.7, "wire_atoms_in_a_full_layer": 20, "wire_atoms_added_at_the_interface": 12, "wires_outer_layers": [{"atoms": 12, "spacing_from_the_partners_first_layer_A": 1.12}], "pairs_across_the_interface": {"Al-O": {"shortest_A": 1.73, "within_2.24_A": {"pairs_per_nm2": 15.1, "mean_A": 1.89}}, "Al-Si": {"shortest_A": 2.64, "within_2.78_A": {"pairs_per_nm2": 0.8, "mean_A": 2.64}}, "Ru-O": {"shortest_A": 2.17, "within_2.54_A": {"pairs_per_nm2": 1.6, "mean_A": 2.18}}, "Ru-Si": {"shortest_A": 3.04, "within_3.08_A": {"pairs_per_nm2": 0.8, "mean_A": 3.04}}}, "work_of_separation_J_m2": 6.27, "parted_face": "The faces keep the interface's own arrangement or number of atoms, so they aren't both perfect.", "work_of_adhesion_against_a_perfect_face_J_m2": 5.44, "work_of_parting_one_layer_within_the_wire_J_m2": 3.55, "bonds_that_the_partners_bare_face_formed_A": {"O-O": [1.61, 1.61, 1.61, 1.61, 1.61, 1.62]}, "partner": "Every layer of it has distorted, by 0.17 to 1.03 Å.", "doubts": ["Some of these results are doubtful; see the notes after them."], "found_by": "learned potentials' searches over translations and the number of the wire's formula units, with the lowest forms relaxed in r²SCAN. The orientation and termination were chosen, and the interface was kept sharp.", "antisites": "The clean interface already has Ru on sites of the crystal's Al (2.4 to 2.6 Å from the plane). Sites here are named by their atoms in the clean cell. So a guest or vacancy in such an atom's place is really on the other sublattice, and its binding includes that antisite's removal, while the other element in its place restores the crystal's order.", "notes_on_the_results": {"doubts": ["It has an electronic state 0.10 eV a cell below the one in which it was relaxed."]}}, "doubts": ["Some of these results are doubtful; see the notes after them."], "structures": {"of": "Mo in place of Ru, with one Ru vacancy, at the interface, relaxed in r²SCAN", "cell_A": [[0.0, 8.4365, 0.0], [-14.9137, 0.0, 0.0], [-0.4803, -0.4658, 24.4985]], "interface_at_z_A": 12.25, "symbols": "Al Al Al Al Al Al Al Al Al Al Si Si Si Si Si Si O O O O O O O O O O O O Ru Ru Ru Ru Ru Ru Ru Ru Ru Ru Al Al Al Al Al Al Al Al Al Al Al Al Al Al Al Al Al Al Al Al Al Al Al Al Al Al Al Al Al Al Al Al Al Al Al Al Al Al Al Al Al Al Al Al Al Al Al Al Al Al O O O O O O O O O O O O Si Si Si Si Si Si O O O O O O O O O O O O Si Si Si Si Si Si O O O O O O O O O O O O Si Si Si Si Si Si O O O O O O O O O O O O Si Si Si Si Si Si O O O O O O O O O O O O Al Al Al Al Al Al Ru Ru Ru Ru Ru Ru Ru Ru Ru Ru Ru Ru Ru Ru Ru Ru Ru Ru Ru Ru Ru Ru Ru Ru Ru Ru Ru Ru Ru Ru Ru Ru Ru Ru Ru Ru Ru Ru Ru Ru Ru Ru Ru Ru Ru Ru Ru Ru Ru Ru Ru Ru Ru Ru Mo", "lowest_form_A": [[3.82, -7.45, 23.64], [3.66, -2.78, 23.63], [6.61, -6.88, 23.72], [6.68, -3.21, 23.64], [9.74, -7.26, 23.38], [9.58, -2.79, 23.76], [12.68, -7.21, 23.81], [12.56, -3.02, 23.34], [0.52, -7.18, 23.4], [0.78, -3.08, 23.68], [0.29, -2.57, 21.15], [5.18, -2.75, 21.06], [10.23, -2.83, 21.06], [2.67, -6.99, 21.08], [7.71, -7.05, 21.05], [12.63, -6.87, 21.21], [1.59, -2.43, 22.08], [6.38, -2.33, 22.07], [11.56, -2.48, 21.91], [3.97, -6.7, 22.0], [8.97, -6.5, 21.9], [13.91, -6.81, 22.22], [4.13, -3.53, 22.04], [9.16, -3.43, 22.13], [14.15, -3.05, 22.34], [6.81, -7.83, 22.19], [11.47, -7.27, 22.32], [1.57, -7.72, 22.04], [2.06, -0.82, 23.58], [2.19, -5.2, 23.88], [5.43, -0.89, 23.56], [4.87, -5.05, 23.5], [8.08, -0.75, 23.67], [8.36, -5.07, 23.51], [11.22, -0.86, 23.61], [11.17, -5.09, 23.8], [14.09, -0.95, 23.8], [14.11, -5.05, 23.71], [4.28, -4.55, 1.31], [4.18, -0.38, 1.16], [7.15, -4.59, 1.16], [7.14, -0.36, 1.25], [10.08, -4.56, 1.24], [10.16, -0.37, 1.2], [13.18, -4.61, 1.29], [13.05, -0.32, 1.28], [1.1, -4.53, 1.32], [1.27, -0.37, 1.26], [4.2, -2.48, 3.32], [4.17, -6.68, 3.31], [7.14, -2.45, 3.31], [7.19, -6.7, 3.29], [10.17, -2.48, 3.28], [10.12, -6.67, 3.31], [13.12, -2.46, 3.32], [13.13, -6.69, 3.3], [1.2, -2.46, 3.32], [1.23, -6.69, 3.33], [4.23, -0.36, 5.41], [4.15, -4.58, 5.41], [7.16, -0.35, 5.39], [7.21, -4.57, 5.41], [10.15, -0.34, 5.44], [10.16, -4.56, 5.36], [13.16, -0.35, 5.39], [13.11, -4.57, 5.44], [1.16, -0.36, 5.39], [1.24, -4.57, 5.45], [4.17, -6.68, 7.52], [4.21, -2.47, 7.55], [7.21, -6.68, 7.52], [7.18, -2.41, 7.51], [10.19, -6.66, 7.55], [10.18, -2.4, 7.52], [13.12, -6.64, 7.51], [13.15, -2.44, 7.56], [1.18, -6.65, 7.53], [1.18, -2.49, 7.56], [4.56, -6.93, 11.87], [4.2, -1.67, 11.59], [7.16, -5.92, 11.56], [10.15, -1.76, 11.52], [10.17, -4.54, 9.68], [10.22, -0.21, 9.42], [13.1, -4.47, 9.46], [13.15, -0.35, 9.7], [1.05, -4.53, 9.65], [7.26, -0.28, 9.7], [1.53, -3.94, 12.82], [7.34, -4.32, 12.66], [12.58, -4.46, 12.66], [4.55, -8.54, 12.76], [9.89, -8.72, 12.63], [0.36, -0.24, 12.86], [2.91, -1.85, 12.97], [7.81, -1.75, 13.21], [13.1, -1.77, 13.17], [5.88, -6.21, 13.0], [10.4, -5.95, 13.14], [-0.07, -6.01, 12.98], [3.64, -0.77, 13.96], [8.81, -0.67, 13.84], [14.04, -0.68, 13.84], [6.41, -4.92, 13.87], [11.39, -4.87, 13.76], [0.82, -4.94, 13.87], [-0.08, -3.98, 14.8], [5.3, -3.9, 14.42], [10.6, -3.54, 14.26], [2.63, -8.19, 14.65], [8.04, -7.8, 14.37], [13.11, -7.86, 14.34], [4.61, -1.45, 15.04], [9.7, -1.24, 15.07], [-0.17, -1.31, 15.16], [7.33, -5.4, 15.1], [12.17, -5.49, 15.04], [1.92, -5.7, 14.81], [0.2, -2.74, 15.8], [5.21, -2.82, 15.65], [10.31, -2.64, 15.59], [2.56, -6.92, 15.66], [7.79, -6.85, 15.66], [12.75, -6.89, 15.58], [1.76, -2.69, 16.22], [6.68, -2.6, 16.28], [11.7, -2.42, 16.39], [4.07, -6.65, 16.19], [9.15, -6.69, 16.49], [14.11, -6.56, 16.38], [4.22, -3.36, 16.81], [9.22, -3.32, 16.59], [14.22, -2.99, 17.11], [6.59, -7.42, 16.58], [11.68, -7.54, 16.59], [1.64, -7.31, 16.92], [2.76, -3.04, 17.44], [7.81, -3.07, 17.35], [12.69, -2.89, 17.58], [5.16, -7.13, 17.3], [10.32, -7.28, 17.43], [0.17, -7.08, 17.55], [2.24, -4.36, 18.22], [7.39, -4.44, 18.09], [12.27, -4.35, 18.1], [4.74, -8.51, 18.02], [9.88, -8.69, 18.06], [14.51, -8.46, 18.16], [2.82, -1.8, 18.47], [7.92, -1.91, 18.47], [12.66, -1.82, 18.8], [5.28, -5.95, 18.4], [10.56, -6.24, 18.65], [0.24, -5.98, 18.73], [3.79, -0.7, 19.17], [8.87, -0.82, 19.19], [13.65, -0.67, 19.36], [6.31, -4.98, 19.18], [11.37, -5.0, 19.26], [1.25, -4.9, 19.37], [0.39, -3.69, 20.0], [5.55, -3.72, 19.82], [10.38, -3.89, 19.84], [2.92, -7.94, 19.8], [8.01, -8.05, 19.81], [12.73, -7.99, 20.07], [4.62, -1.4, 20.36], [9.7, -1.46, 20.4], [-0.24, -1.22, 20.47], [6.99, -5.78, 20.39], [12.32, -5.47, 20.49], [2.1, -5.58, 20.55], [13.37, -5.87, 11.72], [10.14, -6.98, 11.75], [0.79, -7.29, 11.82], [12.98, -2.77, 11.76], [7.35, -2.69, 11.78], [1.42, -2.4, 11.84], [2.67, -6.61, 1.05], [2.7, -2.5, 1.18], [5.65, -6.7, 1.18], [5.67, -2.47, 1.14], [8.68, -6.71, 1.1], [8.62, -2.46, 1.18], [11.58, -6.67, 1.19], [11.68, -2.52, 1.12], [14.67, -6.73, 1.2], [14.57, -2.42, 1.15], [2.69, -4.58, 3.34], [2.72, -0.36, 3.31], [5.7, -4.59, 3.33], [5.66, -0.35, 3.3], [8.63, -4.57, 3.28], [8.67, -0.36, 3.31], [11.64, -4.58, 3.3], [11.61, -0.35, 3.32], [14.62, -4.58, 3.37], [14.63, -0.36, 3.3], [2.7, -2.45, 5.48], [2.69, -6.72, 5.46], [5.68, -2.48, 5.46], [5.68, -6.67, 5.45], [8.67, -2.46, 5.42], [8.67, -6.67, 5.42], [11.64, -2.44, 5.42], [11.64, -6.68, 5.4], [14.62, -2.46, 5.44], [14.62, -6.68, 5.43], [2.67, -0.38, 7.53], [2.75, -4.6, 7.68], [5.65, -0.35, 7.61], [5.7, -4.57, 7.52], [8.64, -0.32, 7.52], [8.7, -4.55, 7.53], [11.73, -0.33, 7.5], [11.59, -4.53, 7.51], [14.67, -0.35, 7.6], [14.64, -4.56, 7.52], [2.58, -6.61, 9.84], [2.72, -2.52, 9.7], [5.69, -6.68, 9.62], [8.66, -6.61, 9.74], [7.21, -4.42, 9.55], [11.73, -6.63, 9.8], [11.62, -2.39, 9.74], [14.59, -6.67, 9.67], [14.66, -2.44, 9.83], [8.68, -2.38, 9.68], [4.02, -0.19, 9.59], [1.35, -0.38, 9.7], [2.85, -5.02, 11.51], [5.72, -2.32, 9.82], [4.45, -4.47, 9.74]], "top_of_the_easiest_route_A": [[3.82, -7.45, 23.64], [3.66, -2.78, 23.63], [6.61, -6.88, 23.72], [6.68, -3.21, 23.64], [9.74, -7.26, 23.38], [9.58, -2.79, 23.76], [12.68, -7.21, 23.81], [12.56, -3.02, 23.34], [0.52, -7.18, 23.4], [0.78, -3.08, 23.68], [0.29, -2.57, 21.15], [5.18, -2.75, 21.06], [10.23, -2.83, 21.06], [2.67, -6.99, 21.08], [7.71, -7.05, 21.05], [12.63, -6.87, 21.21], [1.59, -2.43, 22.08], [6.38, -2.33, 22.07], [11.56, -2.48, 21.91], [3.97, -6.7, 22.0], [8.97, -6.5, 21.9], [13.91, -6.81, 22.22], [4.13, -3.53, 22.04], [9.16, -3.43, 22.13], [14.15, -3.05, 22.34], [6.81, -7.83, 22.19], [11.47, -7.27, 22.32], [1.57, -7.72, 22.04], [2.06, -0.82, 23.58], [2.19, -5.2, 23.88], [5.43, -0.89, 23.56], [4.87, -5.05, 23.5], [8.08, -0.75, 23.67], [8.36, -5.07, 23.51], [11.22, -0.86, 23.61], [11.17, -5.09, 23.8], [14.09, -0.95, 23.8], [14.11, -5.05, 23.71], [4.28, -4.56, 1.32], [4.17, -0.38, 1.16], [7.14, -4.59, 1.16], [7.13, -0.36, 1.26], [10.06, -4.56, 1.24], [10.15, -0.38, 1.19], [13.18, -4.61, 1.28], [13.05, -0.33, 1.27], [1.1, -4.54, 1.32], [1.27, -0.37, 1.26], [4.19, -2.48, 3.33], [4.16, -6.69, 3.34], [7.12, -2.46, 3.31], [7.16, -6.7, 3.31], [10.15, -2.48, 3.26], [10.09, -6.69, 3.3], [13.12, -2.48, 3.3], [13.12, -6.7, 3.28], [1.19, -2.47, 3.31], [1.24, -6.7, 3.33], [4.23, -0.37, 5.43], [4.14, -4.59, 5.44], [7.11, -0.36, 5.44], [7.2, -4.58, 5.4], [10.15, -0.36, 5.41], [10.14, -4.58, 5.34], [13.12, -0.36, 5.34], [13.09, -4.59, 5.41], [1.14, -0.38, 5.36], [1.24, -4.61, 5.46], [4.24, -6.72, 7.68], [4.17, -2.51, 7.55], [7.16, -6.71, 7.59], [7.2, -2.44, 7.49], [10.18, -6.69, 7.52], [10.17, -2.43, 7.44], [13.1, -6.67, 7.45], [13.1, -2.48, 7.54], [1.15, -6.68, 7.53], [1.15, -2.54, 7.53], [4.36, -6.44, 12.31], [4.14, -2.66, 11.57], [6.85, -6.15, 11.32], [10.05, -1.64, 11.58], [10.2, -4.6, 9.66], [10.23, -0.22, 9.4], [13.05, -4.49, 9.44], [13.11, -0.43, 9.66], [0.93, -4.64, 9.61], [7.45, -0.38, 9.66], [1.35, -3.8, 12.88], [7.32, -3.72, 13.04], [12.63, -4.46, 12.64], [4.61, -8.09, 12.96], [10.28, -8.44, 12.67], [0.46, -0.47, 12.82], [3.14, -1.84, 12.88], [8.57, -1.63, 12.78], [13.11, -1.83, 13.14], [6.0, -5.89, 12.94], [10.33, -5.76, 13.06], [-0.06, -6.08, 12.98], [3.8, -0.7, 13.87], [9.16, -0.5, 13.79], [14.09, -0.8, 13.84], [6.53, -4.72, 13.95], [11.42, -4.83, 13.74], [0.82, -4.97, 13.87], [-0.08, -4.14, 14.93], [5.25, -4.01, 14.65], [10.73, -3.5, 14.32], [2.65, -8.33, 14.68], [8.1, -7.86, 14.32], [13.23, -7.95, 14.34], [4.79, -1.44, 14.93], [9.88, -1.16, 15.08], [-0.13, -1.46, 15.15], [7.46, -5.4, 15.08], [12.18, -5.6, 14.95], [1.95, -5.78, 14.74], [0.25, -2.85, 15.84], [5.26, -2.77, 15.7], [10.42, -2.59, 15.62], [2.57, -7.01, 15.61], [7.84, -6.88, 15.6], [12.8, -6.95, 15.55], [1.81, -2.78, 16.23], [6.77, -2.58, 16.26], [11.81, -2.38, 16.43], [4.07, -6.69, 16.15], [9.19, -6.77, 16.45], [14.13, -6.57, 16.38], [4.29, -3.16, 16.93], [9.3, -3.23, 16.61], [14.3, -3.01, 17.19], [6.6, -7.44, 16.49], [11.72, -7.59, 16.57], [1.65, -7.34, 16.89], [2.79, -2.99, 17.49], [7.87, -3.04, 17.35], [12.76, -2.88, 17.63], [5.2, -7.13, 17.25], [10.37, -7.31, 17.41], [0.2, -7.08, 17.54], [2.34, -4.31, 18.3], [7.45, -4.41, 18.1], [12.29, -4.34, 18.11], [4.77, -8.49, 18.02], [9.94, -8.7, 18.09], [14.54, -8.45, 18.18], [2.76, -1.71, 18.48], [7.94, -1.88, 18.48], [12.71, -1.82, 18.85], [5.34, -5.92, 18.31], [10.59, -6.23, 18.6], [0.3, -5.95, 18.69], [3.8, -0.67, 19.16], [8.9, -0.81, 19.2], [13.68, -0.65, 19.38], [6.34, -4.96, 19.15], [11.37, -5.0, 19.25], [1.28, -4.88, 19.38], [0.39, -3.68, 20.0], [5.56, -3.72, 19.82], [10.38, -3.88, 19.84], [2.95, -7.89, 19.79], [8.03, -8.03, 19.81], [12.74, -7.99, 20.07], [4.61, -1.41, 20.35], [9.71, -1.45, 20.42], [-0.21, -1.2, 20.5], [6.98, -5.79, 20.37], [12.31, -5.47, 20.49], [2.08, -5.57, 20.59], [13.4, -5.87, 11.71], [10.26, -6.86, 11.7], [0.79, -7.37, 11.83], [12.94, -2.8, 11.72], [7.41, -2.63, 11.7], [1.36, -2.21, 11.89], [2.67, -6.62, 1.06], [2.7, -2.51, 1.18], [5.65, -6.71, 1.19], [5.67, -2.47, 1.14], [8.66, -6.71, 1.11], [8.61, -2.47, 1.18], [11.57, -6.67, 1.18], [11.67, -2.52, 1.1], [14.67, -6.73, 1.2], [14.57, -2.42, 1.14], [2.69, -4.58, 3.35], [2.71, -0.38, 3.31], [5.69, -4.6, 3.35], [5.65, -0.35, 3.32], [8.62, -4.57, 3.28], [8.64, -0.37, 3.32], [11.62, -4.6, 3.29], [11.6, -0.36, 3.29], [14.62, -4.59, 3.37], [14.62, -0.37, 3.28], [2.67, -2.47, 5.47], [2.7, -6.74, 5.5], [5.66, -2.49, 5.47], [5.66, -6.66, 5.53], [8.65, -2.46, 5.39], [8.64, -6.69, 5.43], [11.63, -2.47, 5.38], [11.62, -6.69, 5.38], [14.6, -2.48, 5.42], [14.61, -6.7, 5.4], [2.59, -0.39, 7.48], [2.75, -4.68, 7.72], [5.61, -0.4, 7.78], [5.7, -4.55, 7.58], [8.64, -0.33, 7.5], [8.68, -4.6, 7.5], [11.7, -0.36, 7.47], [11.57, -4.57, 7.48], [14.6, -0.38, 7.53], [14.59, -4.6, 7.5], [2.64, -2.77, 9.69], [5.45, -8.13, 10.77], [5.76, -2.44, 9.78], [8.68, -6.62, 9.72], [7.21, -4.52, 9.58], [11.77, -6.65, 9.75], [11.53, -2.41, 9.75], [14.53, -6.74, 9.66], [14.6, -2.5, 9.78], [8.73, -2.48, 9.58], [3.71, -0.54, 9.6], [1.16, -0.45, 9.64], [2.66, -4.94, 11.5], [4.61, -4.82, 9.83], [2.65, -6.74, 9.98]]}, "notes_on_the_results": {"doubts": ["For Mo in place of Ru, with one Ru vacancy, at the interface: its route along [001] passes a form with an atom on another element's site, and such routes weren't sought systematically.", "For Mo in place of Ru, with one Ru vacancy, at the interface: in r²SCAN, the cell without the defect is magnetic, which may be an artefact.", "For Mo in place of Ru, with one Ru vacancy, at the interface: the final single point at its lowest form is magnetic, which lowers it by 0.10 eV in r²SCAN, and it wasn't relaxed in that state.", "For Mo in place of Ru, with one Ru vacancy, at the interface: the final single point at its highest point along [001] is magnetic, which lowers it by 0.19 eV in r²SCAN, and it wasn't relaxed in that state.", "For Mo in place of Ru, with one Ru vacancy, at the interface: the final single point at its highest point along [1-10] is magnetic, which lowers it by 0.09 eV in r²SCAN, and it wasn't relaxed in that state.", "For Mo in place of Ru, with one Ru vacancy, in the perfect crystal: the final single point at its highest point in any direction is magnetic, which lowers it by 0.05 eV in r²SCAN, and it wasn't relaxed in that state."]}, "run_times": ["search for forms and paths on the learned potential PET-MAD (233 atoms): 16,380 s on 16 vCPUs (Intel Xeon).", "r²SCAN relaxations of forms, paths and saddles in the DFT code, 25 runs (233 atoms): 30 to 501 s each on one H100.", "force constants on the learned potential PET-MAD, from which DFT's optimiser starts, 21 runs (233 atoms): 90 to 880 s each on 8 vCPUs (AMD EPYC, AMD EPYC 9755, Intel Xeon).", "search for forms and paths on the learned potential PET-MAD, 19 runs (127 to 233 atoms): 3 to 6,494 s each on 8 vCPUs (AMD EPYC, AMD EPYC 9755, Intel Xeon).", "r²SCAN single point, with a search for lower electronic states, in the DFT code, 20 runs (127 to 234 atoms): 37 to 255 s each on one H100.", "PBEsol stresses of the perfect crystal, for its lattice, in the DFT code (2 atoms): 5 s on 16 vCPUs (AMD EPYC).", "PBEsol single point, with a search for lower electronic states, in the DFT code, 8 runs (127 to 234 atoms): 23 to 37 s each on one H100.", "RPBE stresses of the perfect crystal, for its lattice, in the DFT code (2 atoms): 5 s on 16 vCPUs (AMD EPYC).", "RPBE single point, with a search for lower electronic states, in the DFT code, 8 runs (127 to 234 atoms): 24 to 71 s each on one H100.", "r²SCAN relaxations of forms, paths and saddles in the DFT code, 9 runs (127 atoms): 249 to 1,360 s each on 8 vCPUs (AMD EPYC 9755).", "r²SCAN single point, with a search for lower electronic states, in the DFT code (128 atoms): 397 s on 16 vCPUs (AMD EPYC).", "PBEsol single point, with a search for lower electronic states, in the DFT code (128 atoms): 121 s on 16 vCPUs (AMD EPYC).", "RPBE single point, with a search for lower electronic states, in the DFT code (128 atoms): 146 s on 16 vCPUs (AMD EPYC)."]}